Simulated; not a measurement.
{"formula": "Bi4Te3Se3", "space_group": "R3m", "property": "surface energy and band edges", "of": {"face": "(0 0 0 1)", "terminations": ["Te, with Bi at 1.78 Å, Se at 3.63 Å, Bi at 5.51 Å, Te at 7.28 Å and Se at 10.19 Å beneath it as cut", "Te, with Bi at 1.77 Å, Se at 3.66 Å, Bi at 5.52 Å and Se at 7.02 Å beneath it as cut"]}, "method": {"name": "r²SCAN+rVV10 on a slab", "program": "dft"}, "notes": ["The cut breaks no bond between nearest neighbours.", "The slab's two sides differ, so its energy and stress are their means, and any pair of numbers is in the order of the terminations.", "The slab is bare and stoichiometric. A learned potential (PET-OMat) chose its cut.", "The values leave out spin–orbit coupling.", "The remaining notes are on the crystal's structure and ground state.", "The ground state's two gaps alone don't show whether spin–orbit coupling has inverted the bands.", "Without spin–orbit coupling, the gap in r²SCAN+rVV10 of a compound of Pb, Bi or Po can be far wider than the real one, as it is in PbTe and Bi₂Te₃.", "With spin–orbit coupling a gap in r²SCAN+rVV10 is usually too narrow, unless the bands are inverted, so it needn't be nearer the real one than the gap without."], "caution": "Some of these results are doubtful; see the notes after them.", "structure": {"cell": {"a": 4.264, "c": 60.932}, "sites": [["Bi", "3a", 0, 0, 0], ["Bi", "3a", 0, 0, 0.1012], ["Bi", "3a", 0, 0, 0.4961], ["Bi", "3a", 0, 0, 0.6054], ["Te", "3a", 0, 0, 0.1919], ["Te", "3a", 0, 0, 0.6957], ["Te", "3a", 0, 0, 0.9095], ["Se", "3a", 0, 0, 0.3024], ["Se", "3a", 0, 0, 0.4101], ["Se", "3a", 0, 0, 0.7985]], "relaxed_in": "r²SCAN+rVV10", "starting_structure": "a calculated one from the Materials Project", "slab": {"atoms": 20, "thickness_A": 40.6, "surface_cell": {"a": 4.26, "b": 4.26, "gamma": 120.0}}}, "values": {"mean_surface_energy_J_per_m2": null, "ionisation_energy_eV": null, "electron_affinity_eV": null}, "ground_state": {"method": "r²SCAN+rVV10", "program": "dft", "energy_above_hull_meV_per_atom": 1, "magnetic_order": "none"}, "notes_on_the_results": {"notes": ["As cut, the slab seems to have an electric field inside, from a polar cut or from charge that passes between its sides, and it wasn't relaxed. Another termination of this face needn't have one. Such a field tilts a slab's levels, and makes its energy depend on its thickness. So its figures are unreliable, and none is given as a value."], "on_the_method": {"known_error": "None applies, since it gives no value."}}, "run_times": {"this_property": ["The learned potential PET-OMat, first guess at the structure, which DFT may not use (10 atoms): 8 s on 4 vCPUs (Intel Xeon).", "The learned potential PET-OMat, screening and relaxations of candidate slabs (at most 128 atoms, 14 faces): 3.5 min on 16 vCPUs (Intel Xeon).", "r²SCAN+rVV10 single point, 4 runs: from 15 s (20 atoms, 49 k-points, cell with vacuum) to 36 s (10 atoms, 676 k-points) on 16 vCPUs (AMD EPYC), summing to 98 s.", "r²SCAN+rVV10 single point (10 atoms, 98 k-points): 24 s on 4 vCPUs (Intel Xeon 6975P-C).", "r²SCAN+rVV10 single point with band energies, 2 runs (10 atoms, bands at 1 k-point): 7 s (49 k-points) and 8 s (64 k-points) on 4 vCPUs (AMD EPYC).", "HSE06 single point with band energies (10 atoms, 49 k-points, bands at 1 k-point): 46 s on 16 vCPUs (AMD EPYC).", "Together these used 97 vCPU-minutes.", "These runs were for 2 cuts of its faces together."]}}